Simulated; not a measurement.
{"formula": "SrAlSn2", "space_group": "P2_1/m", "property": "orbital make-up of the electronic states", "method": {"name": "r²SCAN, with Löwdin's projections of the states", "program": "our DFT code", "known_error": "In our tests on 61 crystals, our DFT code and VASP agreed within 0.05 eV on a centre and 1 point on a share nine times in ten, but another choice of orbitals often changes a share by 10 to 60% of itself, and typically moves a centre by 0.1 eV, or by 0.3 for an early metal's d and 0.7 for a metal's p."}, "notes": ["Our DFT code projects the states on free atoms' orbitals, made orthogonal by Löwdin's method, and our own script averages over energy, so counts and shares are approximate.", "A shell's centre is the mean energy of the middle 80% of its filled states, over all its element's atoms, and its marks are the means around their 10% and 90% points. Its count includes its share of the bonds, so a formally empty shell has one too.", "Energies are from the Fermi level, and states are counted down to −17 eV. A shell may have gaps between its marks, so its centre is a mean and needn't be a level. Weight in a distant band can pull a mark far out, and the centre too.", "Densities of states are of both spins, and are converged to about 5%, except beside narrow peaks and in dips. Those at the Fermi level are averaged over about 0.1 eV, so beside a steep edge they take in its tail.", "The rest of the states lies in shells that aren't named, such as most elements' outer s, or in no orbital, as between the atoms. Most metals' empty p shells aren't projected on, so their neighbours' counts and shares take in part of that weight.", "The empty d shell of Sr is projected on for the shares, and not for the counts.", "The d shell of Sr is wide enough to take in part of the neighbours' states, so its weight at the Fermi level can be too high.", "These states are calculated without spin–orbit coupling, which would split Sn 5p."], "caution": "The crystal's structure or ground state is in some doubt; see the notes after the results.", "structure": {"cell": {"a": 5.346, "b": 4.667, "c": 9.682, "beta": 105.75}, "sites": [["Sr", "2e", 0.0792, 0.25, 0.2122], ["Al", "2e", 0.3106, 0.25, 0.6431], ["Sn", "2e", 0.567, 0.25, 0.9257], ["Sn", "2e", 0.7498, 0.25, 0.5116]], "relaxed_in": "r²SCAN", "starting_structure": "a calculated one from the Alexandria database"}, "values": {"filled_shells": {"Al 3p": {"electrons_per_atom": 2.3, "centre_eV": -3.88, "lower_mark_eV": -8.7, "upper_mark_eV": -1.0}, "Sn 5s": {"electrons_per_atom": 1.5, "centre_eV": -7.59, "lower_mark_eV": -9.8, "upper_mark_eV": -2.9}, "Sn 5p": {"electrons_per_atom": 3.0, "centre_eV": -2.89, "lower_mark_eV": -6.6, "upper_mark_eV": -0.9}}, "states_at_the_fermi_level_per_eV_per_atom": 0.22, "mean_states_per_eV_per_atom_in_ranges_from_the_fermi_level": {"−1.5 to 0 eV": 0.31, "−0.3 to 0 eV": 0.22, "0 to 0.3 eV": 0.25, "0 to 1.5 eV": 0.5}, "shares_at_the_fermi_level_percent": {"Sn 5p": 43, "Al 3p": 22, "Sr 4d": 14, "Sn 5s": 9, "the rest": 12}, "states_at_the_fermi_level_per_eV_per_atom_of_its_element": {"Sr 4d": 0.12, "Al 3p": 0.19, "Sn 5s": 0.038, "Sn 5p": 0.19}}, "ground_state": {"method": "r²SCAN", "program": "our DFT code", "energy_above_hull_meV_per_atom": 71, "magnetic_order": "none"}, "notes_on_the_results": {"notes": ["Within 1.5 eV of the Fermi level the density of states, per eV and atom and averaged over about 0.1 eV, is highest (0.70) at the upper end of that range. Within 1.5 eV of the Fermi level it is lowest (0.21) at −0.05 eV.", "The remaining notes are on the crystal's structure and ground state.", "The crystal's relaxation moved far from the starting structure."]}, "run_times": {"this_property": ["Our DFT code, r²SCAN single point with density of states, 2 runs (8 atoms, 224 k-points, 1,274-point k-mesh for the density of states): 36 to 37 s each on 16 vCPUs.", "Of these, the runs added for the analysis of the shells (methods run: r²SCAN) used 9.6 vCPU-minutes.", "Of these, the runs added for the analysis of the Fermi level (methods run: r²SCAN) used 9.9 vCPU-minutes.", "A calculation may also rest on runs that weren't added for it."]}}